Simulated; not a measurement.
{"formula": "Mn2SnV3(PO4)6", "space_group": "P1", "property": "Mössbauer parameters", "of": {"nucleus": "119Sn"}, "method": {"name": "r²SCAN", "program": "dft", "known_error": "In our tests its isomer shifts missed 27 measured ones by 0.12 mm/s on average, and its splittings were typically a quarter off, and too large for tin(II)."}, "notes": ["The parameters are for atoms at rest. Velocities are for the γ ray of 23.87 keV. They are calculated without the U, on the structure and in the magnetic order that r²SCAN+U gave. The splitting has the sign of eQVzz, for the excited level's tabulated quadrupole moment Q of −132 mb (Stone, IAEA, INDC(NDS)-0833, 2021).", "The hyperfine field rests on the calculated magnetic order, leaves out its orbital and dipolar parts, and isn't given as a value. At Sb in Pd₂MnSb it was 15% too large (Phys. Rev. C 13, OSTI 7362589).", "The isomer shift is against CaSnO₃ or SnO₂, from the density at the nucleus by a straight line that is fitted to the measured shifts of 27 sites. How well it ranks similar crystals hasn't been tested.", "Spin–orbit coupling is left out, which can move the gradients at and beside Sn. In our tests it moved some heavy elements' by next to nothing, and Bi's in Bi₂Se₃ by over half.", "The gradients are those of the magnetic state, whose order, uneven filling of the orbitals or slight distortion can give a site a gradient or an asymmetry that the structure's symmetry forbids.", "The remaining notes are on the crystal's structure and ground state.", "In our tests on oxides, the gap in r²SCAN with a U missed measured ones by 0.5 eV on average, and was about as often too wide as too narrow.", "r²SCAN+U can choose the wrong magnetic order, or give one to a crystal that really has none.", "With a U, an order of the d orbitals can distort a crystal far more than it really does."], "caution": "The crystal's structure or ground state is in some doubt; see the notes after the results.", "structure": {"cell": {"a": 8.562, "b": 8.566, "c": 8.591, "alpha": 90.28, "beta": 119.69, "gamma": 119.87}, "sites": [["Mn", "1a", 0, 0, 0], ["Mn", "1a", 0.0097, 0.4952, 0.5062], ["Sn", "1a", 0.7137, 0.6439, 0.3579], ["V", "1a", 0.2825, 0.8564, 0.1426], ["V", "1a", 0.2877, 0.359, 0.6433], ["V", "1a", 0.7107, 0.1454, 0.8568], ["P", "1a", 0.1996, 0.4553, 0.245], ["P", "1a", 0.2122, 0.9616, 0.4615], ["P", "1a", 0.4999, 0.249, 0.041], ["P", "1a", 0.5008, 0.7549, 0.9567], ["P", "1a", 0.7892, 0.5408, 0.7509], ["P", "1a", 0.7915, 0.0451, 0.5464], ["O", "1a", 0.0149, 0.2598, 0.082], ["O", "1a", 0.0372, 0.7637, 0.4494], ["O", "1a", 0.1734, 0.4414, 0.4095], ["O", "1a", 0.1791, 0.9418, 0.2673], ["O", "1a", 0.1817, 0.1129, 0.4984], ["O", "1a", 0.1839, 0.6145, 0.1841], ["O", "1a", 0.324, 0.0879, 0.0596], ["O", "1a", 0.3276, 0.5887, 0.7662], ["O", "1a", 0.3802, 0.8111, 0.9968], ["O", "1a", 0.392, 0.3176, 0.8905], ["O", "1a", 0.4113, 0.4794, 0.2967], ["O", "1a", 0.4339, 0.0027, 0.6209], ["O", "1a", 0.5674, 0.4998, 0.6776], ["O", "1a", 0.5749, 0.9997, 0.3853], ["O", "1a", 0.6198, 0.1849, 0.0008], ["O", "1a", 0.6359, 0.704, 0.1169], ["O", "1a", 0.6736, 0.9178, 0.934], ["O", "1a", 0.6862, 0.4117, 0.2386], ["O", "1a", 0.8104, 0.3811, 0.8148], ["O", "1a", 0.8216, 0.0687, 0.7411], ["O", "1a", 0.8225, 0.8859, 0.5263], ["O", "1a", 0.8251, 0.5509, 0.5886], ["O", "1a", 0.9648, 0.7348, 0.9106], ["O", "1a", 0.9749, 0.2365, 0.5643]], "relaxed_in": "r²SCAN+U (U = 1.7 eV on Mn and 1 eV on V)", "starting_structure": "a calculated one from the Materials Project"}, "values": {"sites": {"Sn": {"isomer_shift_mm_per_s": -0.23, "quadrupole_splitting_mm_per_s": 0.09, "Vzz_1e21_V_per_m2": -1.07, "asymmetry": 0.61, "Vzz_axis": "at 21° to its shortest bond (to O)", "contact_hyperfine_field_T": null}}}, "ground_state": {"method": "r²SCAN+U", "program": "dft", "energy_above_hull_meV_per_atom": 9, "magnetic_order": "antiferromagnetic", "kind_of_order_is_decided_in_this_method": false}, "notes_on_the_results": {"notes": ["At Sn the calculation gives a contact hyperfine field of size 1.8 T.", "By Löwdin's projections, Sn's valence shell holds 0.75 s and 1.39 p electrons, of which the p orbital along the axis of Vzz holds 0.46 electrons, and the two across it 0.46 each on average. These counts move charge from anions to cations, so they compare only between sites with like neighbours, and to about 0.03 electron. In our tests an imbalance of under 0.2 electron followed the gradient poorly. In a few test crystals an s electron was worth about +3.6 mm/s of shift, and a p electron −0.4.", "The remaining notes are on the crystal's structure and ground state.", "The crystal's structure is within 0.1 Å of space group R3.", "The crystal's relaxation began in space group R3 with 36 atoms in the primitive cell, and didn't keep that symmetry.", "The magnetic order is undecided, since the lowest states are too close to rank with confidence.", "The electrons with a U may settle in several states, and this is the lowest that a search found in this cell."]}, "run_times": {"this_property": ["r²SCAN single point, 3 runs (72 atoms, spin-polarised): from 4.0 min (12 k-points) to 29 min (60 k-points) on 16 vCPUs (AMD EPYC), summing to 57 min.", "r²SCAN single point with electric field gradients (72 atoms, 60 k-points, spin-polarised): 25 min on 16 vCPUs (AMD EPYC).", "Together these used 22 vCPU-hours."]}}